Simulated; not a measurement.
{"formula": "ZnSbBO5", "space_group": "C2/c", "property": "effective masses", "method": {"name": "r²SCAN without spin–orbit coupling or phonons, as the bare bands' conductivity masses, averaged over each edge's carriers at 300 K", "program": "The DFT code and BoltzTraP2 26.3.1", "known_error": "In our tests against HSE06 with spin–orbit coupling, r²SCAN's mean masses were 8% off for the electrons of 12 semiconductors and 13% off for the holes of nine, which were mostly too light."}, "notes": ["A carrier's mass is the harmonic mean over directions.", "The distance to the next band is the least at one k-point, among the states within 0.1 eV of the edge.", "The remaining notes are on the crystal's structure and ground state.", "The gap in r²SCAN is typically 20 to 30% too narrow, by our tests."], "values": {"electron_mass_mₑ": 0.41, "electron_masses_by_direction_mₑ": {"at 9° from the normal to the bc plane": 0.38, "along b": 0.39, "at 9° from c": 0.45}, "electron_density_of_states_mass_mₑ": 0.4, "effective_density_of_conduction_states_at_300_K_per_cm3": 6.3e+18, "conduction_bottom_at": "Γ", "distance_to_the_next_conduction_band_eV": 2.44, "hole_mass_mₑ": 2.3, "hole_masses_by_direction_mₑ": {"at 6° from the normal to the bc plane": 1.4, "along b": 2.3, "at 6° from c": 5.7}, "hole_density_of_states_mass_mₑ": 2.4, "effective_density_of_valence_states_at_300_K_per_cm3": 9.5e+19, "valence_top_at": "Γ", "distance_to_the_next_valence_band_eV": 0.24}, "structure": {"cell": {"a": 6.552, "b": 7.883, "c": 7.088, "beta": 116.46}, "sites": [["Zn", "4e", 0, 0.3478, 0.25], ["Sb", "4a", 0, 0, 0], ["B", "4e", 0, 0.6785, 0.25], ["O", "4e", 0, 0.107, 0.25], ["O", "8f", 0.1009, 0.2198, 0.64], ["O", "8f", 0.172, 0.4455, 0.9002]], "relaxed_in": "r²SCAN", "starting_structure": "a calculated one from the Alexandria database"}, "ground_state": {"method": "r²SCAN", "program": "dft", "energy_above_hull_meV_per_atom": 87, "magnetic_order": "none"}, "run_times": {"this_property": ["r²SCAN single point with band energies, 5 runs (16 atoms, 63 k-points): from 10 s (bands at 142 k-points) to 42 s (bands at 320 k-points) on 16 vCPUs (Intel Xeon), summing to 95 s.", "BoltzTraP2, band interpolation and Boltzmann transport (16 atoms, 3 bands, 523 irreducible k-points): 9 s on 4 vCPUs (AMD EPYC).", "Together these used 26 vCPU-minutes."]}}